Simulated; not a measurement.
{"formula": "Mg2ZrSnO6", "space_group": "R3", "property": "elastic stiffness", "method": {"name": "r²SCAN, from the stresses under strains of about 1% with the atoms relaxed, at 0 K", "program": "dft", "known_error": "In our tests of r²SCAN on semiconductors and insulators without moments, the bulk modulus was typically 6% from the measured one (167 crystals), and the shear modulus 4%, mostly too high (57)."}, "notes": ["The constants are the independent ones, in Voigt's notation, with x along a and y in the plane of a and b.", "The first three moduli are a polycrystal's, as Hill's means of Reuss's and Voigt's bounds, and they give the sound speeds and the Debye temperature. The hydrostatic bulk modulus is a single crystal's, in the limit of zero pressure. The minimum conductivity is Cahill's estimate of what vibrations alone would carry in the same solid fully disordered, at high temperature, and isn't the crystal's.", "An elastically stable crystal can still have unstable vibrations.", "The values leave out spin–orbit coupling.", "The remaining notes are on the crystal's structure and ground state.", "The gap in r²SCAN is typically 20 to 30% too narrow, by our tests."], "values": {"bulk_modulus_GPa": 170, "shear_modulus_GPa": 94.8, "young_modulus_GPa": 240, "poisson_ratio": 0.26, "elastically_stable": true, "elastic_constants_GPa": {"C11": 307, "C12": 124, "C13": 102, "C33": 269, "C44": 99.2, "C14": 3.7, "C15": -3.9}, "density_g_per_cm3": 5.2, "hydrostatic_bulk_modulus_GPa": 169, "bulk_modulus_bounds_GPa": [169, 171], "shear_modulus_bounds_GPa": [94.5, 95.1], "universal_anisotropy_index": 0.03, "bulk_over_shear_modulus": 1.79, "young_moduli_along_x_y_z_GPa": [241, 241, 221], "linear_compressibilities_along_x_y_z_per_TPa": [1.76, 1.76, 2.39], "longitudinal_sound_speed_km_per_s": 7.55, "transverse_sound_speed_km_per_s": 4.27, "mean_sound_speed_km_per_s": 4.75, "debye_temperature_K": 630, "minimum_lattice_thermal_conductivity_W_per_m_K": 1.8}, "structure": {"cell": {"a": 5.262, "c": 14.176}, "sites": [["Mg", "3a", 0, 0, 0], ["Mg", "3a", 0, 0, 0.4961], ["Zr", "3a", 0, 0, 0.2098], ["Sn", "3a", 0, 0, 0.7063], ["O", "9b", 0.0338, 0.3601, 0.7713], ["O", "9b", 0.0349, 0.6695, 0.2725]], "relaxed_in": "r²SCAN", "starting_structure": "a calculated one from the Alexandria database"}, "ground_state": {"method": "r²SCAN", "program": "dft", "energy_above_hull_meV_per_atom": 35, "magnetic_order": "none"}, "run_times": {"this_property": ["r²SCAN relaxation in a fixed cell for the elastic constants, 4 runs (10 atoms, 196 k-points, 5 steps): 13 to 34 s each on 16 vCPUs, summing to 93 s."]}}